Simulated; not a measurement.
{"formula": "ZnS", "space_group": "R3m", "property": "surface energy and band edges", "of": {"face": "(0 1 -1 2)", "terminations": ["Zn, with S at 0.33 Å, Zn at 0.65 Å and Zn at 0.87 Å beneath it as cut", "S, with Zn at 0.33 Å, S at 0.87 Å, Zn at 1.20 Å and S at 1.52 Å beneath it as cut"]}, "method": {"name": "r²SCAN on a slab", "program": "dft"}, "notes": ["The cut breaks 10.0 Zn–S (2.33 Å) bonds per nm², for the two new faces together.", "The slab's two sides differ, so its energy and stress are their means, and any pair of numbers is in the order of the terminations.", "The slab is bare and stoichiometric. A learned potential (PET-OMat) chose its cut.", "The remaining notes are on the crystal's structure and ground state.", "The gap in r²SCAN is typically 20 to 30% too narrow, by our tests."], "caution": "Some of these results are doubtful; see the notes after them.", "values": {"mean_surface_energy_J_per_m2": null, "ionisation_energy_eV": null, "electron_affinity_eV": null}, "structure": {"cell": {"a": 3.807, "c": 46.802}, "sites": [["Zn", "3a", 0, 0, 0], ["Zn", "3a", 0, 0, 0.1334], ["Zn", "3a", 0, 0, 0.2667], ["Zn", "3a", 0, 0, 0.4001], ["Zn", "3a", 0, 0, 0.5335], ["S", "3a", 0, 0, 0.0499], ["S", "3a", 0, 0, 0.1833], ["S", "3a", 0, 0, 0.3166], ["S", "3a", 0, 0, 0.45], ["S", "3a", 0, 0, 0.5834]], "relaxed_in": "r²SCAN", "starting_structure": "a measured one from the Crystallography Open Database", "slab": {"atoms": 120, "thickness_A": 19.6, "surface_cell": {"a": 7.61, "b": 15.75, "gamma": 90.0}}}, "ground_state": {"method": "r²SCAN", "program": "dft", "energy_above_hull_meV_per_atom": 0, "magnetic_order": "none"}, "notes_on_the_results": {"notes": ["As cut, the slab has an electric field inside, from a polar cut or from charge that passes between its sides, and it wasn't relaxed. Another termination of this face needn't have one. Such a field tilts a slab's levels, and makes its energy depend on its thickness. So its figures are unreliable, and none is given as a value."], "on_the_method": {"known_error": "None applies, since it gives no value."}}, "run_times": {"this_property": ["The learned potential PET-OMat, first guess at the structure, which DFT may not use (10 atoms): 9 s on 4 vCPUs (AMD EPYC).", "The learned potential PET-OMat, screening and relaxations of candidate slabs, 4 runs (at most 128 atoms): from 87 s (1 face) to 5.5 min (14 faces) on 16 vCPUs, summing to 10 min.", "r²SCAN relaxation in a fixed cell, 8 runs (cell with vacuum): from 62 s (40 atoms, 5 k-points, 3 steps) to 43 min (120 atoms, 6 k-points, 4 steps) on 16 vCPUs, summing to 1.9 h.", "r²SCAN single point, 20 runs: from 28 s (80 atoms, 2 k-points, cell with vacuum) to 12 min (120 atoms, 6 k-points, cell with vacuum) on 16 vCPUs, summing to 84 min.", "r²SCAN single point, 6 runs: from 11 s (10 atoms, 104 k-points) to 60 s (40 atoms, 4 k-points, cell with vacuum) on 4 vCPUs (AMD EPYC), summing to 2.8 min.", "r²SCAN single point, 2 runs (120 atoms, 32 k-points, cell with vacuum): 12 to 16 min each on 32 vCPUs.", "r²SCAN single point with band energies, 4 runs (cell with vacuum): from 3.6 min (60 atoms, 12 k-points, bands at 21 k-points) to 27 min (120 atoms, 6 k-points, bands at 14 k-points) on 16 vCPUs (AMD EPYC), summing to 68 min.", "r²SCAN single point with band energies, 2 runs (10 atoms, bands at 1 k-point): 3 s (49 k-points) and 4 s (64 k-points) on 4 vCPUs (AMD EPYC).", "HSE06 single point, 5 runs: from 29 s (10 atoms, 64 k-points) to 35 min (80 atoms, 2 k-points, cell with vacuum) on 16 vCPUs (AMD EPYC), summing to 78 min.", "Together these used 110 vCPU-hours.", "These runs were for 6 cuts of its faces together."]}}